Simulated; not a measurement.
{"material": "amorphous SiO₂ on InP", "family": "amorphous insulators on silicon, germanium and other cubic channels", "design": {"channel": "InP", "host": "Si", "guest": null, "share": 0.4, "nitrogen": 0}, "what": "one periodic stack of amorphous SiO₂ and InP(001), with two interfaces", "formula": "In48O118P40Si53", "method": "A stack is periodic, with two abrupt interfaces on InP(001), and has no native oxide, interlayer, hydrogen or fixed charge. Both of the channel's faces end in In. The insulator has just enough extra anions to take the electrons of the faces' cut bonds. The insulator was melted and quenched between the faces by the learned potential PET-MAD, with every mass set to 25 u, under restraints that keep the channel whole, its back bonds free of anions, the anions apart and the film unpolarised. Then r²SCAN relaxed it for up to about eight steps at one k-point, with the channel's inner planes held, and lined up the two sides by the potentials at their atoms. The insulator's edges are medians over 6 cells of the glass alone, which PET-MAD quenched and r²SCAN relaxed. They are from PBE0 with 1/ε∞ of exact exchange, in one snapshot of PET-MAD's zero-point and 300 K vibrations. The channel's edges are HSE06's at r²SCAN's lattice, with the valence edge raised as spin–orbit coupling raises r²SCAN's. The code is our DFT code, but for the channel's lattice and spin–orbit shift and the glass's ε∞, which are VASP's.", "check_against_measurements": {"summary": "This method failed its check, against internal photoemission from one group on 12 channels and photoemission from seven groups on silicon. Between channels, a change in the insulator's conduction edge over the channel's valence edge was 0.68 eV off (root mean square), where 0.5 was allowed and predicting no change gives 0.70. A change of insulator was 0.69 eV off for electrons, against 0.64, and 0.87 for holes, against 0.92. Without silica, both were about twice as far off as predicting no change. Against internal photoemission, the conduction edges of insulators other than silica lay 0.5 eV too low on silicon, on average, and 0.5 eV too high on germanium. Barriers for holes were 0.7 eV too high on average, and Al₂O₃'s and HfO₂'s on silicon 0.9 to 2.3 eV too high. Nine of the alloy channels weren't compared, SiGe among them. The channel's gap, which the barrier for electrons subtracts, is unchecked, as are the density, the permittivity and the bonds.", "properties": {}}, "caveats": ["The potential feels no long-range field, and it sets where the ions near the interface end up, and so the interface's dipole. Melting eight pairs again in r²SCAN moved their mean barriers by up to 0.7 eV, and the standard errors leave that out.", "A stack has a gap if r²SCAN gives it over 0.3 eV at its one k-point. The others are averaged in, and the mean is unsound if they are the majority.", "By our own rule, a cell is partly crystallised if its cations' strongest Bragg peak is over half a perfect crystal's. Glassy ones have 0.15 to 0.4 of it, and some lie between.", "The hybrid's gaps of these glasses can miss those of real films by about 2 eV either way. Silica's is 9.9 eV against a measured 8.9 (Afanas'ev and Stesmans, 2000)."], "this_stack": {"electron_barrier_ev": 3.758, "hole_barrier_ev": 4.742, "r2scan_gap_at_one_k_point_ev": 1.615}, "mean_of_all_stacks": {"electron_barrier_ev": 4.368, "hole_barrier_ev": 4.132, "percent_with_a_gap": 70.0}, "partly_crystallised": false, "strongest_bragg_peak_of_the_cations": 0.181, "mean_atom_of_the_channel_faces": {"bonds_to_insulator_anions": 2.375, "bonds_to_insulator_cations": 0.125, "bonds_along_the_face": 0.0, "share_with_under_four_bonds": 0.062}, "largest_force_left_ev_angstrom": 0.048, "quench_ps": 13.8, "structure_from_learned_potential": {"lattice_angstrom": [[11.81, 0.0, 0.0], [0.0, 11.81, 0.0], [0.0, 0.0, 32.834]], "sites_fractional": [["In", 0.0462, 0.0408, 0.4578], ["In", 0.2498, 0.2432, 0.4518], ["In", 0.0397, 0.5405, 0.4509], ["In", 0.269, 0.7494, 0.4459], ["In", 0.5158, 0.9978, 0.4449], ["In", 0.7267, 0.2265, 0.4611], ["In", 0.5157, 0.5104, 0.4474], ["In", 0.7668, 0.742, 0.4335], ["P", 0.1395, 0.3861, 0.404], ["P", 0.3869, 0.1323, 0.4052], ["P", 0.1272, 0.8804, 0.4095], ["P", 0.3898, 0.6289, 0.401], ["P", 0.6372, 0.3726, 0.4084], ["P", 0.8818, 0.1317, 0.4116], ["P", 0.6317, 0.8749, 0.3977], ["P", 0.8949, 0.6153, 0.3978], ["In", 0.0028, 0.2577, 0.3633], ["In", 0.2539, 0.0031, 0.3613], ["In", 0.0086, 0.7601, 0.3587], ["In", 0.2568, 0.5045, 0.3584], ["In", 0.5077, 0.2587, 0.3601], ["In", 0.7636, 0.0123, 0.3609], ["In", 0.5041, 0.7549, 0.3561], ["In", 0.7513, 0.4963, 0.3591], ["P", 0.125, 0.125, 0.3147], ["P", 0.375, 0.375, 0.3147], ["P", 0.125, 0.625, 0.3147], ["P", 0.375, 0.875, 0.3147], ["P", 0.625, 0.125, 0.3147], ["P", 0.875, 0.375, 0.3147], ["P", 0.625, 0.625, 0.3147], ["P", 0.875, 0.875, 0.3147], ["In", 0.0, 0.0, 0.2698], ["In", 0.25, 0.25, 0.2698], ["In", 0.0, 0.5, 0.2698], ["In", 0.25, 0.75, 0.2698], ["In", 0.5, 0.0, 0.2698], ["In", 0.75, 0.25, 0.2698], ["In", 0.5, 0.5, 0.2698], ["In", 0.75, 0.75, 0.2698], ["P", 0.125, 0.375, 0.2248], ["P", 0.375, 0.125, 0.2248], ["P", 0.125, 0.875, 0.2248], ["P", 0.375, 0.625, 0.2248], ["P", 0.625, 0.375, 0.2248], ["P", 0.875, 0.125, 0.2248], ["P", 0.625, 0.875, 0.2248], ["P", 0.875, 0.625, 0.2248], ["In", 0.0, 0.25, 0.1798], ["In", 0.25, 0.0, 0.1798], ["In", 0.0, 0.75, 0.1798], ["In", 0.25, 0.5, 0.1798], ["In", 0.5, 0.25, 0.1798], ["In", 0.75, 0.0, 0.1798], ["In", 0.5, 0.75, 0.1798], ["In", 0.75, 0.5, 0.1798], ["P", 0.125, 0.125, 0.1349], ["P", 0.375, 0.375, 0.1349], ["P", 0.125, 0.625, 0.1349], ["P", 0.375, 0.875, 0.1349], ["P", 0.625, 0.125, 0.1349], ["P", 0.875, 0.375, 0.1349], ["P", 0.625, 0.625, 0.1349], ["P", 0.875, 0.875, 0.1349], ["In", 0.9978, 0.0025, 0.0905], ["In", 0.2335, 0.2645, 0.0894], ["In", 0.9996, 0.4996, 0.089], ["In", 0.2523, 0.7466, 0.0909], ["In", 0.4956, 0.0055, 0.0937], ["In", 0.7431, 0.2613, 0.0897], ["In", 0.5014, 0.499, 0.0905], ["In", 0.7535, 0.7491, 0.0889], ["P", 0.1146, 0.3824, 0.0369], ["P", 0.3687, 0.1336, 0.0541], ["P", 0.131, 0.883, 0.0485], ["P", 0.3614, 0.6031, 0.0484], ["P", 0.6206, 0.3818, 0.0422], ["P", 0.8724, 0.1352, 0.0483], ["P", 0.6218, 0.8853, 0.0483], ["P", 0.8704, 0.6157, 0.0405], ["In", 0.9621, 0.2659, 0.9962], ["In", 0.2787, 0.0021, 0.0036], ["In", 0.0416, 0.7182, 0.0137], ["In", 0.2675, 0.4606, 0.9844], ["In", 0.4868, 0.2354, 0.0009], ["In", 0.7346, 0.0233, 0.006], ["In", 0.4842, 0.7486, 0.0187], ["In", 0.7353, 0.4927, 0.9889], ["O", 0.5709, 0.6759, 0.9695], ["Si", 0.8572, 0.2995, 0.5528], ["O", 0.6525, 0.1696, 0.9792], ["Si", 0.7386, 0.7299, 0.6319], ["O", 0.2519, 0.5238, 0.6314], ["O", 0.5089, 0.3001, 0.709], ["Si", 0.0395, 0.0996, 0.7939], ["O", 0.8464, 0.9601, 0.9652], ["O", 0.2351, 0.064, 0.4782], ["O", 0.9929, 0.6258, 0.9193], ["Si", 0.2739, 0.4902, 0.505], ["Si", 0.528, 0.153, 0.5288], ["O", 0.5898, 0.0514, 0.9116], ["O", 0.3698, 0.018, 0.9004], ["O", 0.7384, 0.1585, 0.7758], ["O", 0.3555, 0.3305, 0.6208], ["O", 0.1369, 0.341, 0.6422], ["Si", 0.213, 0.0848, 0.7084], ["O", 0.7872, 0.3024, 0.5116], ["O", 0.1362, 0.0054, 0.805], ["Si", 0.2691, 0.034, 0.7938], ["Si", 0.7315, 0.0788, 0.7359], ["O", 0.9769, 0.6555, 0.4915], ["Si", 0.1071, 0.3351, 0.8212], ["Si", 0.9514, 0.9341, 0.5478], ["O", 0.5386, 0.9401, 0.8488], ["O", 0.949, 0.5893, 0.5725], ["Si", 0.356, 0.7852, 0.7887], ["O", 0.8074, 0.9788, 0.5402], ["O", 0.1879, 0.146, 0.8915], ["Si", 0.2509, 0.0565, 0.6256], ["O", 0.8308, 0.4044, 0.5838], ["O", 0.5009, 0.8693, 0.9412], ["O", 0.4794, 0.2443, 0.5615], ["Si", 0.8744, 0.3964, 0.841], ["Si", 0.2493, 0.4808, 0.8736], ["O", 0.7336, 0.7457, 0.6803], ["O", 0.5153, 0.1829, 0.6405], ["O", 0.8024, 0.3303, 0.9623], ["O", 0.5215, 0.3816, 0.8446], ["Si", 0.8854, 0.4815, 0.6968], ["O", 0.4299, 0.8336, 0.5801], ["Si", 0.5605, 0.8046, 0.8469], ["O", 0.386, 0.7093, 0.7492], ["O", 0.7332, 0.063, 0.8461], ["Si", 0.5049, 0.7333, 0.9322], ["O", 0.1901, 0.375, 0.5074], ["O", 0.8855, 0.4707, 0.7989], ["O", 0.1434, 0.9647, 0.7073], ["O", 0.0228, 1.0, 0.5161], ["O", 0.9752, 0.4153, 0.4851], ["O", 0.9228, 0.4991, 0.6497], ["O", 0.2984, 0.5285, 0.5516], ["O", 0.4404, 0.0631, 0.9739], ["O", 0.0529, 0.2304, 0.9468], ["Si", 0.8597, 0.5972, 0.9035], ["O", 0.3022, 0.0749, 0.6713], ["O", 0.5633, 0.2152, 0.4878], ["O", 0.9673, 0.9769, 0.5941], ["O", 0.8022, 0.138, 0.9198], ["O", 0.841, 0.6979, 0.8712], ["O", 0.9968, 0.0376, 0.9092], ["O", 0.2411, 0.9243, 0.6147], ["Si", 0.7265, 0.6702, 0.7207], ["O", 0.3236, 0.108, 0.8298], ["O", 0.9829, 0.5291, 0.727], ["O", 0.157, 0.5965, 0.863], ["O", 0.24, 0.7183, 0.5858], ["Si", 0.72, 0.2316, 0.9413], ["O", 0.2611, 0.9052, 0.5364], ["O", 0.6231, 0.287, 0.9103], ["O", 0.6776, 0.0345, 0.4746], ["O", 0.9422, 0.2257, 0.6488], ["O", 0.636, 0.642, 0.47], ["O", 0.6218, 0.0823, 0.5566], ["Si", 0.4738, 0.0007, 0.9322], ["O", 0.9521, 0.8005, 0.5482], ["Si", 0.2666, 0.7327, 0.9593], ["Si", 0.4138, 0.3901, 0.7242], ["O", 0.7679, 0.5441, 0.7091], ["O", 0.4358, 0.053, 0.5144], ["Si", 0.8801, 0.9418, 0.63], ["Si", 0.6547, 0.6996, 0.5147], ["O", 0.817, 0.1855, 0.577], ["O", 0.163, 0.0358, 0.9616], ["O", 0.7054, 0.2652, 0.665], ["O", 0.4592, 0.7604, 0.8191], ["O", 0.2114, 0.5927, 0.4788], ["O", 0.9411, 0.9657, 0.6727], ["Si", 0.7459, 0.0725, 0.5756], ["Si", 0.8355, 0.242, 0.68], ["O", 0.3868, 0.4443, 0.4828], ["O", 0.3408, 0.1155, 0.5956], ["O", 0.928, 0.1167, 0.8214], ["O", 0.103, 0.4342, 0.7867], ["Si", 0.741, 0.9308, 0.4964], ["O", 0.188, 0.6424, 0.9852], ["O", 0.8438, 0.812, 0.6211], ["O", 0.0624, 0.7702, 0.8574], ["Si", 0.4872, 0.6153, 0.7481], ["O", 0.5133, 0.5534, 0.7915], ["Si", 0.4248, 0.2206, 0.6059], ["Si", 0.8662, 0.0115, 0.9205], ["Si", 0.2924, 0.8443, 0.5794], ["O", 0.398, 0.2401, 0.8914], ["O", 0.3213, 0.8289, 0.9887], ["O", 0.1235, 0.186, 0.6979], ["Si", 0.0087, 0.9646, 0.7159], ["O", 0.4329, 0.6274, 0.608], ["Si", 0.5845, 0.213, 0.6818], ["Si", 0.8487, 0.8494, 0.7651], ["O", 0.779, 0.6678, 0.5308], ["O", 0.3003, 0.3803, 0.696], ["O", 0.9966, 0.3416, 0.8498], ["O", 0.7626, 0.013, 0.6197], ["O", 0.4041, 0.3645, 0.9754], ["O", 0.7879, 0.29, 0.8367], ["Si", 0.4428, 0.4534, 0.8135], ["O", 0.6464, 0.8385, 0.5105], ["O", 0.8219, 0.9118, 0.8892], ["O", 0.5571, 0.7247, 0.8872], ["Si", 0.8681, 0.5223, 0.6045], ["O", 0.3742, 0.6836, 0.9338], ["Si", 0.6054, 0.0523, 0.8621], ["Si", 0.1006, 0.1129, 0.9287], ["O", 0.6131, 0.1036, 0.7114], ["Si", 0.0792, 0.2201, 0.6523], ["Si", 0.3034, 0.5969, 0.5942], ["O", 0.1736, 0.7699, 0.9246], ["Si", 0.9983, 0.5165, 0.7752], ["O", 0.4585, 0.5178, 0.7155], ["O", 0.2746, 0.1053, 0.7513], ["O", 0.7599, 0.6029, 0.6155], ["O", 0.9921, 0.0674, 0.749], ["O", 0.8467, 0.479, 0.8786], ["O", 0.9959, 0.2864, 0.5471], ["Si", 0.1234, 0.6911, 0.8235], ["O", 0.6887, 0.7994, 0.8315], ["O", 0.0357, 0.6406, 0.792], ["Si", 0.3216, 0.9803, 0.5011], ["O", 0.1305, 0.1221, 0.6228], ["O", 0.3776, 0.8859, 0.4695], ["O", 0.6182, 0.7687, 0.613], ["O", 0.1104, 0.2174, 0.797], ["O", 0.7607, 0.9483, 0.7487], ["Si", 0.511, 0.7243, 0.5874], ["Si", 0.9184, 0.6736, 0.534], ["O", 0.8373, 0.8688, 0.4708], ["Si", 0.7977, 0.1599, 0.8201], ["O", 0.0813, 0.2154, 0.4747], ["O", 0.5984, 0.6803, 0.7351], ["O", 0.8012, 0.7238, 0.7568], ["O", 0.2447, 0.4843, 0.9211], ["O", 0.5539, 0.6657, 0.5452], ["Si", 0.093, 0.6927, 0.897], ["Si", 0.318, 0.1309, 0.8786], ["O", 0.209, 0.3642, 0.8518], ["O", 0.3531, 0.5165, 0.844], ["O", 0.2376, 0.7357, 0.8056], ["O", 0.338, 0.9188, 0.7839], ["O", 0.8826, 0.8621, 0.8127], ["Si", 0.2617, 0.3952, 0.6485], ["O", 0.966, 0.8535, 0.7394], ["O", 0.8265, 0.1262, 0.7051], ["Si", 0.5245, 0.2736, 0.8747], ["O", 0.8708, 0.3492, 0.7078], ["Si", 0.0555, 0.3231, 0.5044], ["Si", 0.8118, 0.821, 0.8527], ["O", 0.7823, 0.5935, 0.9426], ["O", 0.5516, 0.1675, 0.8448], ["O", 0.3915, 0.3809, 0.7741]]}, "structure_after_r2scan": {"lattice_angstrom": [[11.81, 0.0, 0.0], [0.0, 11.81, 0.0], [0.0, 0.0, 32.834]], "sites_fractional": [["In", 0.054, 0.0477, 0.4589], ["In", 0.2595, 0.2632, 0.4485], ["In", 0.0183, 0.5316, 0.4499], ["In", 0.2592, 0.7479, 0.4442], ["In", 0.513, 0.9889, 0.4447], ["In", 0.7192, 0.2263, 0.4606], ["In", 0.4992, 0.5025, 0.4481], ["In", 0.7705, 0.7245, 0.4378], ["P", 0.1356, 0.388, 0.403], ["P", 0.3836, 0.1285, 0.4062], ["P", 0.1211, 0.8802, 0.4087], ["P", 0.3855, 0.6279, 0.4013], ["P", 0.6286, 0.3704, 0.4091], ["P", 0.8831, 0.1333, 0.4132], ["P", 0.6358, 0.8664, 0.3997], ["P", 0.8926, 0.6125, 0.3941], ["In", 0.0009, 0.2557, 0.3633], ["In", 0.2511, 0.0009, 0.3615], ["In", 0.0084, 0.7609, 0.3578], ["In", 0.2555, 0.5038, 0.3577], ["In", 0.5031, 0.2535, 0.3598], ["In", 0.7637, 0.0092, 0.3626], ["In", 0.5047, 0.7546, 0.3566], ["In", 0.7449, 0.4918, 0.3587], ["P", 0.125, 0.125, 0.3147], ["P", 0.375, 0.375, 0.3147], ["P", 0.125, 0.625, 0.3147], ["P", 0.375, 0.875, 0.3147], ["P", 0.625, 0.125, 0.3147], ["P", 0.875, 0.375, 0.3147], ["P", 0.625, 0.625, 0.3147], ["P", 0.875, 0.875, 0.3147], ["In", 0.0, 0.0, 0.2698], ["In", 0.25, 0.25, 0.2698], ["In", 0.0, 0.5, 0.2698], ["In", 0.25, 0.75, 0.2698], ["In", 0.5, 0.0, 0.2698], ["In", 0.75, 0.25, 0.2698], ["In", 0.5, 0.5, 0.2698], ["In", 0.75, 0.75, 0.2698], ["P", 0.125, 0.375, 0.2248], ["P", 0.375, 0.125, 0.2248], ["P", 0.125, 0.875, 0.2248], ["P", 0.375, 0.625, 0.2248], ["P", 0.625, 0.375, 0.2248], ["P", 0.875, 0.125, 0.2248], ["P", 0.625, 0.875, 0.2248], ["P", 0.875, 0.625, 0.2248], ["In", 0.0, 0.25, 0.1798], ["In", 0.25, 0.0, 0.1798], ["In", 0.0, 0.75, 0.1798], ["In", 0.25, 0.5, 0.1798], ["In", 0.5, 0.25, 0.1798], ["In", 0.75, 0.0, 0.1798], ["In", 0.5, 0.75, 0.1798], ["In", 0.75, 0.5, 0.1798], ["P", 0.125, 0.125, 0.1349], ["P", 0.375, 0.375, 0.1349], ["P", 0.125, 0.625, 0.1349], ["P", 0.375, 0.875, 0.1349], ["P", 0.625, 0.125, 0.1349], ["P", 0.875, 0.375, 0.1349], ["P", 0.625, 0.625, 0.1349], ["P", 0.875, 0.875, 0.1349], ["In", 0.9962, 0.0029, 0.0904], ["In", 0.2347, 0.2624, 0.0892], ["In", 0.9994, 0.4973, 0.0881], ["In", 0.2517, 0.7463, 0.0909], ["In", 0.4958, 0.0041, 0.093], ["In", 0.7428, 0.2599, 0.0892], ["In", 0.5001, 0.5001, 0.0899], ["In", 0.7525, 0.7471, 0.0885], ["P", 0.1097, 0.3732, 0.0355], ["P", 0.3609, 0.1246, 0.0531], ["P", 0.1242, 0.8775, 0.048], ["P", 0.3533, 0.598, 0.0477], ["P", 0.6113, 0.3722, 0.0419], ["P", 0.8654, 0.1284, 0.0465], ["P", 0.6137, 0.877, 0.0467], ["P", 0.8628, 0.6075, 0.0395], ["In", 0.955, 0.2572, 0.9941], ["In", 0.2617, 0.9975, 0.0016], ["In", 0.0337, 0.7108, 0.0147], ["In", 0.2575, 0.4534, 0.9822], ["In", 0.4732, 0.2283, 0.9996], ["In", 0.7227, 0.0178, 0.0051], ["In", 0.4713, 0.745, 0.0157], ["In", 0.7246, 0.4777, 0.9883], ["O", 0.5449, 0.6666, 0.9656], ["Si", 0.8361, 0.296, 0.5519], ["O", 0.635, 0.1583, 0.9769], ["Si", 0.7203, 0.7229, 0.6303], ["O", 0.241, 0.5109, 0.6273], ["O", 0.4921, 0.2892, 0.7064], ["Si", 0.0167, 0.0889, 0.792], ["O", 0.8258, 0.9492, 0.9627], ["O", 0.2308, 0.0441, 0.475], ["O", 0.9671, 0.6089, 0.9161], ["Si", 0.2478, 0.4956, 0.5042], ["Si", 0.5158, 0.1434, 0.527], ["O", 0.5655, 0.0423, 0.9076], ["O", 0.3452, 0.0057, 0.8981], ["O", 0.7196, 0.1481, 0.7724], ["O", 0.3338, 0.3135, 0.6181], ["O", 0.117, 0.3355, 0.6415], ["Si", 0.1912, 0.0731, 0.7059], ["O", 0.758, 0.3077, 0.513], ["O", 0.1144, 0.9961, 0.8032], ["Si", 0.2467, 0.0236, 0.7912], ["Si", 0.7143, 0.0683, 0.7326], ["O", 0.9177, 0.6296, 0.4893], ["Si", 0.0815, 0.3261, 0.8187], ["Si", 0.942, 0.9256, 0.5454], ["O", 0.5117, 0.9329, 0.8444], ["O", 0.922, 0.585, 0.5717], ["Si", 0.3303, 0.7737, 0.786], ["O", 0.7968, 0.9686, 0.5392], ["O", 0.1659, 0.1356, 0.889], ["Si", 0.228, 0.0484, 0.6223], ["O", 0.8103, 0.3957, 0.5851], ["O", 0.48, 0.8617, 0.9387], ["O", 0.463, 0.2324, 0.5597], ["Si", 0.8475, 0.3859, 0.8384], ["Si", 0.227, 0.4706, 0.8709], ["O", 0.7159, 0.7388, 0.6788], ["O", 0.4963, 0.1699, 0.6382], ["O", 0.7836, 0.3187, 0.9598], ["O", 0.4977, 0.374, 0.8435], ["Si", 0.8612, 0.4752, 0.6954], ["O", 0.4084, 0.8353, 0.5857], ["Si", 0.5362, 0.7977, 0.8434], ["O", 0.3591, 0.695, 0.747], ["O", 0.7082, 0.0503, 0.8421], ["Si", 0.4807, 0.7262, 0.9287], ["O", 0.1448, 0.4095, 0.5145], ["O", 0.8589, 0.4598, 0.7961], ["O", 0.1245, 0.9515, 0.7063], ["O", 0.0104, 0.0011, 0.5157], ["O", 0.9529, 0.3852, 0.4728], ["O", 0.9018, 0.497, 0.649], ["O", 0.3028, 0.5326, 0.5475], ["O", 0.4186, 0.0571, 0.9705], ["O", 0.0224, 0.2314, 0.9394], ["Si", 0.8326, 0.5852, 0.9012], ["O", 0.2786, 0.0642, 0.6683], ["O", 0.55, 0.2061, 0.486], ["O", 0.956, 0.9619, 0.5925], ["O", 0.7808, 0.1264, 0.9164], ["O", 0.8136, 0.688, 0.8695], ["O", 0.9786, 0.0269, 0.9085], ["O", 0.2087, 0.9173, 0.6112], ["Si", 0.702, 0.6617, 0.7186], ["O", 0.3023, 0.0962, 0.8273], ["O", 0.9568, 0.5246, 0.7258], ["O", 0.1344, 0.5868, 0.8615], ["O", 0.2253, 0.7086, 0.5856], ["Si", 0.7014, 0.2211, 0.9389], ["O", 0.2523, 0.8884, 0.5338], ["O", 0.6021, 0.2754, 0.9082], ["O", 0.6806, 0.0378, 0.4719], ["O", 0.9228, 0.2202, 0.646], ["O", 0.6264, 0.6373, 0.472], ["O", 0.611, 0.0743, 0.5547], ["Si", 0.4512, 0.9923, 0.9295], ["O", 0.9514, 0.7912, 0.543], ["Si", 0.246, 0.7243, 0.9569], ["Si", 0.3965, 0.3783, 0.7217], ["O", 0.7415, 0.5347, 0.7072], ["O", 0.4282, 0.0393, 0.5134], ["Si", 0.8665, 0.9294, 0.6277], ["Si", 0.6324, 0.709, 0.5142], ["O", 0.8055, 0.1763, 0.5743], ["O", 0.1381, 0.0532, 0.9647], ["O", 0.6863, 0.255, 0.662], ["O", 0.4359, 0.7512, 0.8155], ["O", 0.1915, 0.6019, 0.4784], ["O", 0.924, 0.9536, 0.671], ["Si", 0.7347, 0.0632, 0.5736], ["Si", 0.8165, 0.2341, 0.6773], ["O", 0.3448, 0.426, 0.4774], ["O", 0.3238, 0.0998, 0.5929], ["O", 0.9048, 0.1047, 0.8193], ["O", 0.077, 0.425, 0.7841], ["Si", 0.7338, 0.9293, 0.4937], ["O", 0.1764, 0.6304, 0.9842], ["O", 0.829, 0.7997, 0.6188], ["O", 0.0382, 0.7602, 0.8567], ["Si", 0.4641, 0.605, 0.7457], ["O", 0.4917, 0.5433, 0.789], ["Si", 0.4064, 0.2059, 0.6033], ["Si", 0.8467, 0.0015, 0.9183], ["Si", 0.2721, 0.8365, 0.5789], ["O", 0.3765, 0.2276, 0.889], ["O", 0.3004, 0.8223, 0.9851], ["O", 0.1004, 0.1729, 0.6951], ["Si", 0.9897, 0.9507, 0.7145], ["O", 0.4217, 0.6234, 0.608], ["Si", 0.5664, 0.2017, 0.6789], ["Si", 0.8278, 0.8374, 0.7629], ["O", 0.7517, 0.6894, 0.5373], ["O", 0.2836, 0.3682, 0.6933], ["O", 0.9709, 0.3334, 0.847], ["O", 0.7511, 0.0036, 0.6177], ["O", 0.3955, 0.359, 0.9726], ["O", 0.7631, 0.2779, 0.8339], ["Si", 0.4212, 0.4429, 0.8109], ["O", 0.6277, 0.846, 0.5049], ["O", 0.803, 0.9034, 0.8863], ["O", 0.5327, 0.7186, 0.8836], ["Si", 0.8445, 0.5161, 0.6042], ["O", 0.349, 0.6796, 0.9283], ["Si", 0.5804, 0.0436, 0.8584], ["Si", 0.0772, 0.1114, 0.9266], ["O", 0.5961, 0.0919, 0.7079], ["Si", 0.0594, 0.2137, 0.6499], ["Si", 0.2947, 0.5901, 0.5923], ["O", 0.1436, 0.7576, 0.9249], ["Si", 0.9721, 0.5083, 0.7738], ["O", 0.4396, 0.5064, 0.713], ["O", 0.2524, 0.0956, 0.7488], ["O", 0.7343, 0.5938, 0.6151], ["O", 0.9709, 0.0537, 0.7472], ["O", 0.8169, 0.4686, 0.8754], ["O", 0.9723, 0.2874, 0.5435], ["Si", 0.0986, 0.6818, 0.8225], ["O", 0.6654, 0.7941, 0.8287], ["O", 0.0089, 0.6309, 0.7919], ["Si", 0.3156, 0.9652, 0.4993], ["O", 0.1117, 0.1204, 0.6188], ["O", 0.3765, 0.872, 0.4686], ["O", 0.6026, 0.7688, 0.6119], ["O", 0.0852, 0.2082, 0.7945], ["O", 0.7431, 0.9378, 0.7454], ["Si", 0.4919, 0.7271, 0.588], ["Si", 0.8896, 0.6707, 0.5342], ["O", 0.8318, 0.8612, 0.4716], ["Si", 0.7746, 0.148, 0.8173], ["O", 0.1055, 0.2184, 0.4801], ["O", 0.573, 0.6738, 0.7319], ["O", 0.7763, 0.7131, 0.7551], ["O", 0.2285, 0.4727, 0.9184], ["O", 0.5261, 0.6811, 0.5429], ["Si", 0.067, 0.6804, 0.896], ["Si", 0.2955, 0.1193, 0.8762], ["O", 0.1837, 0.3547, 0.8492], ["O", 0.3273, 0.5062, 0.8396], ["O", 0.2118, 0.7266, 0.8038], ["O", 0.3128, 0.9072, 0.7803], ["O", 0.8612, 0.8493, 0.8104], ["Si", 0.2448, 0.3836, 0.6459], ["O", 0.9457, 0.839, 0.7374], ["O", 0.8097, 0.118, 0.7023], ["Si", 0.5031, 0.2639, 0.8729], ["O", 0.849, 0.342, 0.7052], ["Si", 0.0399, 0.3233, 0.5024], ["Si", 0.7887, 0.8115, 0.8505], ["O", 0.7575, 0.5802, 0.9408], ["O", 0.5303, 0.161, 0.8415], ["O", 0.374, 0.3685, 0.7714]]}, "definitions": "The barrier for holes is the channel's valence edge less the insulator's, and that for electrons is the insulator's conduction edge less the channel's. By our own rule, the glass's valence edge passes over one filled level for every 20 anions, which in oxides usually puts it 0.2 to 0.7 eV under the highest, and with nitrogen can put it further. Its conduction edge passes over up to as many empty levels that are spread over fewer than ten atoms.", "run_times": ["r²SCAN and HSE06 on the channel's crystal in our DFT code (8 atoms): 28 s on 16 vCPUs (AMD EPYC).", "melt, quench and vibrations of the glass with PET-MAD, 6 runs (117 atoms): 2,438 to 2,602 s each on 4 vCPUs (AMD EPYC).", "r²SCAN relaxation of the glass in our DFT code, 6 runs (117 atoms): 114 to 294 s each on 16 vCPUs (AMD EPYC, Intel Xeon).", "levels of the glass in our DFT code, once with HSE06 and twice with dielectric-dependent PBE0, 6 runs (117 atoms): 205 to 374 s each on 16 vCPUs (AMD EPYC, Intel Xeon).", "melt and quench of the insulator on the channel with PET-MAD, 10 runs (259 atoms): 637 to 1,427 s each on 16 vCPUs (AMD EPYC, Intel Xeon).", "r²SCAN relaxation of the stack in our DFT code, 10 runs (259 atoms): 169 to 756 s each on 16 vCPUs (AMD EPYC, Intel Xeon)."]}